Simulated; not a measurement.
{"formula": "AgCd2AlTe4", "space_group": "I-42m", "property": "point defect", "of": {"defect": "Al on Cd's site"}, "method": {"name": "r²SCAN+rVV10 supercell at one k-point, searched from several starting structures in PBEsol, corrected for its size, and set against HSE06's band edges", "program": "VASP 6.6.1, with our DFT code for the band edges and the permittivity, and pydefect 0.10.1 for the correction", "known_error": "This sort of defect wasn't checked systematically, but donors' levels deeper than 0.1 eV were 0.4 eV from measured ones on average, and anion vacancies' 0.6 eV; formation energies were 0.5 eV off for Schottky and Frenkel pairs, nearly all in halides, and a like calculation of neutral oxygen vacancies was 0.8 eV off."}, "notes": ["Charges from +1 to −1 were calculated, in a supercell of 48 atoms whose images lie 11.9 Å apart. There, at one mean-value k-point, away from Γ, VASP relaxed eight defect structures with PBEsol, and then, with r²SCAN+rVV10, the best at each charge that the defect held. A relaxation stops, often at its first step in the second functional, once it is predicted to gain under 4 meV more in the first or 8 meV in the second, and that gain is counted. One that runs out of steps may have up to 50 meV left. The size correction (after Kumagai and Oba) uses a static permittivity of 9.9 to 10.2 by axis.", "The remaining notes are on the crystal's structure and ground state.", "r²SCAN+rVV10 puts Cu's and Ag's filled d levels too high, so such a compound's gap is typically 0.6 to 1.1 eV too narrow, and can close.", "With spin–orbit coupling a gap in r²SCAN+rVV10 is usually too narrow, so it needn't be nearer the real one than the gap without."], "caution": "Some of these results are doubtful; see the notes after them.", "structure": {"cell": {"a": 6.43, "c": 12.526}, "sites": [["Ag", "2a", 0, 0, 0], ["Cd", "4d", 0, 0.5, 0.25], ["Al", "2b", 0, 0, 0.5], ["Te", "8i", 0.2391, 0.2391, 0.3825]], "relaxed_in": "r²SCAN+rVV10", "starting_structure": "a calculated one, made by putting other elements into a structure from the Materials Project or the Crystallography Open Database and relaxing it with the learned potential PET-OMat"}, "values": {"host_band_gap_eV": 1.82, "stable_charges": [1, 0], "transition_levels": [{"charges": "+1/0", "above_valence_band_eV": 1.81, "below_conduction_band_eV": 0.02, "kind": "shallow donor"}], "formation_energy_with_fermi_level_at_valence_band_top_eV": {"+1": -0.47, "0": 1.34, "-1": 3.44}, "formation_energy_with_fermi_level_in_mid_gap_eV": 0.44, "growth_for_these_energies": {"favours_the_defect": "most", "chemical_potentials_from_elements_at_0_K_eV": {"Al": -0.92, "Cd": -0.7}, "in_equilibrium_with": ["elemental Ag", "solid CdAl₂Te₄ from the Materials Project"]}, "opposite_growth": {"chemical_potentials_from_elements_at_0_K_eV": {"Al": -1.47, "Cd": -1.03}, "in_equilibrium_with": ["elemental Te", "solid CdTe from the Materials Project", "solid Ag₂Te from the Materials Project"], "adds_to_formation_energy_eV": 0.22}}, "ground_state": {"method": "r²SCAN+rVV10", "program": "our DFT code", "energy_above_hull_meV_per_atom": 1, "magnetic_order": "none"}, "notes_on_the_results": {"notes": ["Aligned by the mean electrostatic potential, HSE06's valence-band top lies 0.27 eV below r²SCAN+rVV10's, and its conduction-band bottom 0.15 eV above r²SCAN+rVV10's, whose gap is 1.40 eV with the supercell's settings. These values leave out spin–orbit coupling, which narrows the ground state's gap by 0.20 eV. Unless it is said below, a deep level stays put while those edges move, so its depth changes by that edge's shift.", "The level (+1/0) is shallow: no deeper state of its electron was found by a search that began in PBEsol, and a hydrogen-like model with a calculated band mass of 0.13 free-electron masses binds it by roughly 0.018 eV. No negative state was found to be stable in the gap (though the crossing (+1/−1) lies only 0.13 eV inside the conduction band).", "At a charge of +1, it has 4 Te at 2.65 Å, where Cd had 4 Te at 2.82 Å.", "At a charge of −1 it or the atoms near it can rearrange, but the best such structure that was found misses being stable by 0.28 eV where it comes nearest: it has 1 Ag at 2.75 Å, 3 Te at 2.86 Å, 1 Al at 3.06 Å and 1 Cd at 3.14 Å, where Cd had 4 Te at 2.82 Å (of which 1 Te is now 4.56 Å away), and lies 2.1 Å off the site.", "With the Fermi level less than 0.47 eV above the valence-band top its energy is below zero, so it would form until it had pushed the Fermi level back.", "Places off the site weren't searched at a charge of +1, and so small an ion may lie lower at one. Only the nearest neighbours are listed, so longer bonds may be left out."]}, "run_times": {"this_property": ["Our DFT code, r²SCAN single point, 2 runs (8 atoms): 5 s (32 k-points) and 8 s (147 k-points) on 4 vCPUs.", "Our DFT code, r²SCAN single point with band energies, 3 runs (8 atoms): from 6 s (32 k-points, bands at 3 k-points) to 9 s (75 k-points, bands at 4 k-points) on 4 vCPUs, summing to 24 s.", "Our DFT code, HSE06 single point with band energies (8 atoms, 75 k-points, bands at 1 k-point): 62 s on 16 vCPUs (AMD EPYC).", "Our DFT code, r²SCAN DFPT Γ-point phonons, permittivity and Born charges with their ground state (8 atoms, 5×5×5 k-mesh, further k-points of its own for the field's response): 63 s on 16 vCPUs (AMD EPYC).", "pydefect, finite-size charge corrections, 10 runs: 2 to 4 s each on 4 vCPUs, summing to 23 s.", "Its runs, timed or not, include those on the perfect crystal, and any on an element, but not those behind its hull of competing phases."]}}